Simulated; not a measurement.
{"material": "amorphous SiO₂/largely crystalline HfO₂ with an oxide layer of 75% Tc and 25% Zr", "family": "dipole layers between amorphous silica and largely crystalline hafnia", "design": {"dopant": "Tc", "codopant": "Zr", "share": 25}, "added_cations_1e14_per_cm2": {"Tc": 5.44, "Zr": 1.81}, "method": "Learned potentials made this structure. NEP89 quenched the two films, and PET-MAD relaxed them, and then, with every mass set to 25 u, melted the middle of the stack at 5000 K, held it at 3200 K for 4.5 ps, cooled it to 1400 K in 9 ps and then to 100 K, and relaxed it. r²SCAN at 500 eV (PAW, Γ point, dipole correction) then relaxed it for up to 12 steps, towards 0.12 eV/Å. Atoms tagged 0 stayed where the potentials put them, and those tagged 2 moved as one body. The undoped stacks' and crystalline oxides' values were calculated beforehand in the DFT code, with the same PAW files. A threshold shift is the vacuum step of a blank, which is the same stack with a layer of HfO₂, less this stack's. In trials with Tc alone, no chain of bonds joined the silica to the hafnia in 8 of 11 cells. The shift of such a cell is that of two separate faces with the oxide between them, and not of a bonded gate stack.", "check_against_measurements": "This method missed its check: for six elements, differences between mean shifts were 0.32 V off, where 0.25 was allowed and predicting no change gives 0.44. That supports a large change's direction, and not its size. The other quantities are unchecked. No measured shift was compared for Tc. No measured shift was compared for Zr.", "limits": "There is no silicon channel, gate metal or fixed charge, and the layer was put at the interface by hand. The potentials have no explicit long-range electrostatics. PET-MAD's energies favour large dipoles more than r²SCAN's do, so it probably exaggerates differences between layers. The slab's free faces can set its gap. The melt's height is fixed by an assumed volume for each oxide, which the added thickness mostly repeats.", "note": "This is one small glass. Its step scatters from glass to glass by 0.6 to 1.2 V, depending on the layer, so only the mean of many is a prediction. A state's shares are as the DFT code divides it among the atoms, and another division would give other shares.", "zero_of_the_shifts": "The blank only adds HfO₂ to HfO₂, which should shift nothing, yet its vacuum step lies 0.26 ± 0.05 V from that of the stack with no layer, for an unknown cause. So the zero of these shifts is unsure by about that much, and those from the blank were mostly more negative than the measured ones. This layer's mean shift is negative from the blank and positive from the stack with no layer, so the calculation doesn't show which way it moves a threshold.", "r2SCAN": {"vacuum_step_hafnia_less_silica_eV": -3.02, "slab_gap_eV": 0.384, "highest_filled_state_shares": {"O": 0.97, "Si": 0.03, "Hf": 0.0, "Tc": 0.0, "Zr": 0.0}, "lowest_empty_state_shares": {"O": 0.46, "Si": 0.0, "Hf": 0.03, "Tc": 0.5, "Zr": 0.0}, "threshold_shift_V": 1.427, "largest_force_left_eV_per_angstrom": 0.111, "dopants": {"Tc": {"effective_coordination_number": 4.05, "oxygen_bond_angstrom": 1.729, "share_of_its_oxygens_on_Si": 0.0, "share_of_its_oxygens_on_Hf": 0.38}, "Zr": {"effective_coordination_number": 4.4, "oxygen_bond_angstrom": 2.009, "share_of_its_oxygens_on_Si": 0.22, "share_of_its_oxygens_on_Hf": 0.33}}, "Si_O_Si_bridges": 47, "oxygens_on_one_Si": 2, "O_O_bonds": 0}, "structure_from_the_learned_potentials": {"cell_angstrom": [10.5, 10.5, 32.0], "elements": "O O O Si O O Si O O Si Si Si O O Si Si O Si O Si O Si Si Si O O Si O Si O O O Si Si O O Si O O Si O O Si O O O O O O O O O O Si O Si Si O O Si O O O O O O O O Si O O O O O O O Hf Hf Hf Hf Hf Hf O Hf O Hf O O O O Hf O Hf O O O Hf O O Hf O O O O O O Hf Hf O O O O Hf Hf O O O O O O O O O O Hf O O O O O Hf Hf Hf Hf O Hf O Hf O O O O O Hf O O O O Tc O Tc O O Tc O O Tc O O O O O Zr O O O Tc O Tc O O O Zr O O O O", "tags": "100100001000001110111101111100100010100001000010111100110001100001110101211222212111111212221122221122111111212121212111212221212211222212121221111111111111111111111111111111111", "positions_angstrom": [[1.473, 10.276, 12.861], [1.394, 6.51, 7.662], [8.62, 4.161, 5.404], [0.442, 6.57, 11.237], [8.257, 10.079, 8.944], [5.277, 7.773, 5.876], [3.845, 8.242, 6.444], [9.301, 0.424, 6.842], [5.096, 8.36, 10.369], [4.896, 7.31, 9.155], [1.675, 0.043, 9.03], [8.517, 4.153, 8.532], [9.757, 8.275, 7.576], [2.667, 0.768, 7.993], [8.44, 9.995, 10.593], [7.048, 2.272, 11.277], [5.708, 2.378, 12.195], [6.628, 7.547, 6.73], [4.259, 5.97, 9.835], [2.758, 0.238, 12.026], [4.053, 2.269, 10.148], [7.447, 7.617, 12.54], [4.367, 3.67, 6.447], [4.688, 8.334, 11.958], [10.023, 10.068, 11.001], [9.876, 5.495, 11.836], [8.385, 4.986, 11.439], [0.524, 7.896, 12.173], [2.022, 5.938, 6.279], [6.277, 7.185, 8.297], [7.975, 8.595, 11.309], [3.202, 4.806, 6.312], [3.911, 0.792, 6.982], [8.727, 9.536, 7.493], [6.552, 2.584, 9.742], [3.847, 7.892, 8.048], [0.147, 9.481, 12.396], [3.892, 2.138, 6.024], [4.679, 3.568, 8.036], [0.535, 7.675, 8.382], [0.061, 2.708, 6.573], [8.066, 3.43, 11.82], [7.195, 4.681, 6.074], [7.486, 8.92, 6.662], [1.434, 8.998, 8.626], [0.747, 5.16, 5.562], [8.289, 7.522, 13.899], [3.81, 9.864, 6.201], [10.482, 7.073, 9.77], [7.681, 0.782, 11.251], [5.981, 8.19, 12.889], [3.146, 1.751, 12.466], [7.202, 4.192, 7.612], [10.064, 4.243, 6.224], [7.321, 6.08, 11.975], [3.448, 5.737, 11.25], [5.148, 2.332, 8.965], [7.341, 6.294, 6.013], [0.371, 0.977, 8.829], [4.192, 2.719, 11.707], [2.328, 0.112, 10.478], [2.702, 7.331, 5.69], [9.688, 4.899, 7.675], [8.979, 2.593, 8.649], [5.714, 4.137, 5.597], [1.844, 5.78, 11.07], [3.864, 4.298, 11.864], [8.277, 5.005, 9.836], [9.943, 1.676, 7.697], [3.788, 7.002, 12.207], [5.21, 1.019, 7.978], [3.982, 9.731, 12.297], [9.907, 0.767, 26.596], [3.037, 7.008, 22.679], [3.343, 6.424, 15.879], [1.158, 3.161, 24.58], [2.91, 4.578, 25.061], [1.157, 1.915, 26.168], [8.163, 7.16, 26.171], [10.152, 2.277, 19.207], [6.41, 4.579, 25.06], [8.244, 2.874, 22.414], [6.179, 3.166, 17.712], [8.124, 8.193, 22.454], [9.847, 7.026, 22.695], [2.854, 0.27, 21.367], [8.112, 4.301, 21.011], [8.169, 8.409, 24.588], [6.398, 7.018, 22.754], [1.159, 5.688, 24.78], [9.91, 9.824, 25.074], [1.161, 8.41, 24.588], [1.054, 2.915, 22.355], [9.866, 9.474, 22.973], [9.913, 8.456, 26.55], [2.909, 8.458, 26.544], [8.159, 1.913, 26.166], [2.907, 3.21, 26.536], [4.672, 6.737, 20.957], [6.479, 5.542, 21.31], [9.908, 3.209, 26.541], [4.658, 0.44, 24.777], [6.588, 0.288, 19.066], [9.983, 1.69, 22.798], [6.382, 9.565, 22.856], [8.176, 9.618, 20.927], [4.715, 8.207, 22.495], [4.682, 2.823, 22.437], [4.661, 5.692, 24.773], [8.754, 1.781, 20.665], [6.406, 3.209, 26.532], [2.75, 4.341, 22.67], [2.907, 9.826, 25.07], [6.18, 0.23, 20.968], [2.914, 6.015, 26.589], [6.427, 4.235, 22.949], [8.161, 0.436, 24.782], [9.938, 4.297, 22.918], [4.675, 4.332, 21.126], [6.541, 6.393, 16.494], [2.908, 0.77, 26.592], [4.715, 7.604, 18.128], [1.156, 0.438, 24.783], [4.656, 3.166, 24.577], [6.408, 9.827, 25.069], [9.419, 4.001, 18.07], [6.41, 6.016, 26.588], [7.422, 8.031, 18.617], [8.164, 3.16, 24.58], [8.161, 5.689, 24.777], [9.989, 0.158, 21.328], [9.799, 5.568, 21.223], [4.657, 1.916, 26.162], [4.662, 7.162, 26.167], [9.909, 6.014, 26.593], [9.91, 4.576, 25.065], [2.196, 8.336, 17.542], [1.16, 7.161, 26.172], [6.439, 1.052, 15.98], [6.412, 8.458, 26.541], [2.97, 9.55, 22.985], [4.66, 8.414, 24.585], [6.406, 0.769, 26.59], [1.17, 7.974, 22.546], [2.724, 5.411, 19.662], [0.396, 2.368, 15.003], [6.331, 5.524, 19.165], [7.862, 3.35, 15.554], [7.248, 2.316, 16.732], [10.169, 6.412, 19.198], [3.177, 5.618, 21.225], [1.063, 2.054, 17.741], [9.645, 9.742, 13.614], [2.481, 7.869, 15.936], [1.223, 5.258, 17.184], [6.513, 1.772, 22.329], [6.224, 6.884, 18.064], [4.486, 1.473, 20.886], [2.83, 1.326, 15.651], [10.046, 0.134, 19.225], [1.258, 6.247, 21.401], [8.637, 1.595, 17.732], [9.486, 8.505, 15.138], [9.343, 6.454, 16.518], [0.552, 10.286, 15.999], [2.825, 1.792, 22.732], [1.214, 1.372, 16.077], [0.31, 3.78, 20.54], [10.162, 5.539, 17.702], [8.54, 9.341, 16.62], [0.868, 7.655, 15.141], [4.536, 9.489, 20.929], [8.288, 10.017, 18.453], [1.17, 1.455, 20.779], [3.392, 9.04, 15.142], [1.214, 9.391, 21.118], [8.113, 6.786, 20.957]]}, "structure_after_r2SCAN": {"cell_angstrom": [10.5, 10.5, 32.0], "elements": "O O O Si O O Si O O Si Si Si O O Si Si O Si O Si O Si Si Si O O Si O Si O O O Si Si O O Si O O Si O O Si O O O O O O O O O O Si O Si Si O O Si O O O O O O O O Si O O O O O O O Hf Hf Hf Hf Hf Hf O Hf O Hf O O O O Hf O Hf O O O Hf O O Hf O O O O O O Hf Hf O O O O Hf Hf O O O O O O O O O O Hf O O O O O Hf Hf Hf Hf O Hf O Hf O O O O O Hf O O O O Tc O Tc O O Tc O O Tc O O O O O Zr O O O Tc O Tc O O O Zr O O O O", "tags": "100100001000001110111101111100100010100001000010111100110001100001110101211222212111111212221122221122111111212121212111212221212211222212121221111111111111111111111111111111111", "positions_angstrom": [[1.416, 10.295, 12.892], [1.394, 6.51, 7.662], [8.62, 4.161, 5.404], [0.417, 6.568, 11.246], [8.257, 10.079, 8.944], [5.277, 7.773, 5.876], [3.845, 8.242, 6.444], [9.301, 0.424, 6.842], [5.059, 8.366, 10.376], [4.896, 7.31, 9.155], [1.675, 0.043, 9.03], [8.517, 4.153, 8.532], [9.757, 8.275, 7.576], [2.667, 0.768, 7.993], [8.41, 9.985, 10.585], [7.03, 2.262, 11.276], [5.687, 2.36, 12.193], [6.628, 7.547, 6.73], [4.243, 5.974, 9.837], [2.711, 0.226, 12.044], [4.048, 2.245, 10.145], [7.369, 7.569, 12.443], [4.367, 3.67, 6.447], [4.637, 8.32, 11.956], [9.977, 10.049, 11.049], [9.813, 5.531, 11.853], [8.344, 4.978, 11.423], [0.515, 7.88, 12.214], [2.022, 5.938, 6.279], [6.277, 7.185, 8.297], [7.934, 8.569, 11.266], [3.202, 4.806, 6.312], [3.911, 0.792, 6.982], [8.727, 9.536, 7.493], [6.546, 2.591, 9.748], [3.847, 7.892, 8.048], [0.114, 9.459, 12.425], [3.892, 2.138, 6.024], [4.679, 3.568, 8.036], [0.535, 7.675, 8.382], [0.061, 2.708, 6.573], [8.044, 3.424, 11.824], [7.195, 4.681, 6.074], [7.486, 8.92, 6.662], [1.434, 8.998, 8.626], [0.747, 5.16, 5.562], [8.233, 7.378, 13.787], [3.81, 9.864, 6.201], [10.486, 7.09, 9.784], [7.652, 0.765, 11.259], [5.948, 8.189, 12.872], [3.13, 1.732, 12.472], [7.202, 4.192, 7.612], [10.064, 4.243, 6.224], [7.21, 6.044, 11.879], [3.422, 5.719, 11.236], [5.148, 2.332, 8.965], [7.341, 6.294, 6.013], [0.371, 0.977, 8.829], [4.173, 2.7, 11.697], [2.297, 0.091, 10.498], [2.702, 7.331, 5.69], [9.688, 4.899, 7.675], [8.979, 2.593, 8.649], [5.714, 4.137, 5.597], [1.812, 5.763, 11.09], [3.837, 4.278, 11.851], [8.286, 5.005, 9.829], [9.943, 1.676, 7.697], [3.763, 6.976, 12.208], [5.21, 1.019, 7.978], [3.904, 9.688, 12.351], [9.356, -0.098, 26.666], [2.478, 6.162, 22.848], [2.974, 5.765, 15.936], [0.607, 2.295, 24.65], [2.359, 3.712, 25.131], [0.607, 1.049, 26.238], [7.612, 6.294, 26.241], [9.596, 1.51, 19.265], [5.859, 3.713, 25.13], [7.697, 2.042, 22.481], [5.689, 2.561, 17.644], [7.571, 7.351, 22.513], [9.322, 6.181, 22.719], [2.313, -0.538, 21.422], [7.559, 3.484, 21.057], [7.618, 7.543, 24.658], [5.779, 6.156, 22.726], [0.608, 4.822, 24.85], [9.36, 8.958, 25.144], [0.61, 7.544, 24.657], [0.479, 2.049, 22.444], [9.343, 8.615, 23.034], [9.363, 7.59, 26.62], [2.358, 7.592, 26.614], [7.608, 1.047, 26.236], [2.356, 2.345, 26.606], [3.912, 5.934, 20.916], [5.939, 4.691, 21.315], [9.357, 2.343, 26.611], [4.107, -0.426, 24.847], [6.069, -0.586, 19.114], [9.424, 0.835, 22.887], [5.814, 8.694, 22.94], [7.622, 8.799, 21.049], [4.142, 7.384, 22.571], [4.185, 1.957, 22.506], [4.11, 4.826, 24.842], [8.212, 0.971, 20.754], [5.856, 2.343, 26.602], [2.171, 3.534, 22.729], [2.356, 8.96, 25.14], [5.655, -0.623, 20.998], [2.363, 5.149, 26.659], [5.908, 3.375, 23.002], [7.61, -0.43, 24.851], [9.384, 3.466, 22.984], [4.118, 3.532, 21.263], [5.993, 5.557, 16.507], [2.358, -0.096, 26.662], [4.4, 7.104, 18.104], [0.606, -0.428, 24.853], [4.105, 2.3, 24.647], [5.858, 8.961, 25.139], [8.97, 3.274, 18.152], [5.86, 5.15, 26.658], [7.137, 7.214, 18.492], [7.614, 2.295, 24.649], [7.611, 4.823, 24.847], [9.435, -0.673, 21.376], [9.239, 4.74, 21.246], [4.106, 1.05, 26.232], [4.111, 6.296, 26.237], [9.359, 5.148, 26.663], [9.36, 3.71, 25.135], [1.612, 7.271, 17.856], [0.61, 6.295, 26.242], [6.054, 0.503, 15.871], [5.861, 7.592, 26.611], [2.413, 8.727, 23.045], [4.109, 7.548, 24.655], [5.856, -0.097, 26.66], [0.613, 7.181, 22.626], [2.132, 4.32, 19.806], [0.102, 1.884, 15.261], [5.727, 4.878, 19.232], [7.559, 2.78, 15.643], [6.82, 1.726, 16.72], [9.741, 5.627, 19.338], [2.571, 4.8, 21.336], [0.68, 1.404, 17.989], [9.622, 9.645, 13.68], [2.078, 7.162, 16.218], [0.804, 4.502, 17.244], [5.985, 0.91, 22.392], [5.794, 6.182, 18.039], [3.959, 0.644, 20.946], [2.593, 0.976, 15.933], [9.509, -0.636, 19.278], [0.78, 5.442, 21.444], [8.087, 0.911, 17.831], [9.379, 8.286, 15.058], [8.939, 5.728, 16.643], [0.385, 9.757, 16.143], [2.306, 0.976, 22.796], [0.964, 0.878, 16.282], [-0.244, 2.958, 20.656], [9.757, 4.804, 17.787], [8.198, 8.829, 16.548], [0.552, 7.098, 15.249], [4.001, 8.642, 20.997], [7.804, 9.273, 18.385], [0.622, 0.62, 20.89], [3.006, 8.496, 15.772], [0.674, 8.557, 21.181], [7.557, 5.967, 21.011]]}, "run_times": ["melt and quench of 2 cells with the learned potential PET-MAD, 64 runs (177 atoms): 2,389 to 5,946 s each on 4 vCPUs (AMD EPYC, Intel Xeon).", "r²SCAN relaxation, 128 runs (177 atoms): 175 to 1,146 s each on 16 vCPUs (AMD EPYC, Intel Xeon).", "HSE06 single point, 2 runs (177 atoms): 829 to 1,433 s each on 16 vCPUs (AMD EPYC, Intel Xeon)."]}